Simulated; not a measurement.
{"formula": "Be2Si2As3P", "space_group": "C2", "property": "surface energy and band edges", "of": {"face": "(1 1 0)", "terminations": ["As, with Si at 0.70 Å beneath it as cut", "Be, with As at 0.54 Å and Be at 1.15 Å beneath it as cut"]}, "method": {"name": "r²SCAN on a slab", "program": "dft"}, "notes": ["The cut breaks 9.7 Be–As (2.25 to 2.26 Å) and 3.2 Si–As (2.35 Å) bonds per nm², for the two new faces together.", "The slab's two sides differ, so its energy and stress are their means, and any pair of numbers is in the order of the terminations.", "The slab is bare and stoichiometric. A learned potential (PET-OMat) chose its cut.", "The remaining notes are on the crystal's structure and ground state.", "The gap in r²SCAN is typically 20 to 30% too narrow, by our tests."], "caution": "Some of these results are doubtful; see the notes after them.", "structure": {"cell": {"a": 11.766, "b": 5.283, "c": 5.275, "beta": 116.52}, "sites": [["Be", "4c", 0.1219, 0, 0.8638], ["Si", "4c", 0.1232, 0.5138, 0.379], ["As", "2a", 0, 0.2419, 0], ["As", "4c", 0.25, 0.2577, 0.7682], ["P", "2b", 0, 0.7697, 0.5]], "relaxed_in": "r²SCAN", "starting_structure": "a calculated one from the Open Quantum Materials Database", "slab": {"atoms": 40, "thickness_A": 23.6, "surface_cell": {"a": 5.28, "b": 6.45, "gamma": 114.0}}}, "values": {"mean_surface_energy_J_per_m2": null, "ionisation_energy_eV": null, "electron_affinity_eV": null}, "ground_state": {"method": "r²SCAN", "program": "dft", "energy_above_hull_meV_per_atom": 4, "magnetic_order": "none"}, "notes_on_the_results": {"notes": ["As cut, the slab has an electric field inside, from a polar cut or from charge that passes between its sides, and it wasn't relaxed. Another termination of this face needn't have one. Such a field tilts a slab's levels, and makes its energy depend on its thickness. So its figures are unreliable, and none is given as a value."], "on_the_method": {"known_error": "None applies, since it gives no value."}}, "run_times": {"this_property": ["The learned potential PET-OMat, first guess at the structure, which DFT may not use (8 atoms): 9 s on 4 vCPUs (AMD EPYC).", "The learned potential PET-OMat, screening and relaxations of candidate slabs, 3 runs (at most 128 atoms): from 50 s (1 face) to 4.5 min (15 faces) on 16 vCPUs (AMD EPYC), summing to 6.8 min.", "r²SCAN single point, 25 runs: from 13 s (24 atoms, 16 k-points, cell with vacuum) to 3.5 min (80 atoms, 54 k-points, cell with vacuum) on 16 vCPUs (AMD EPYC), summing to 20 min.", "r²SCAN single point, 8 runs: from 11 s (8 atoms, 112 k-points) to 38 s (16 atoms, 120 k-points) on 4 vCPUs (AMD EPYC), summing to 2.9 min.", "r²SCAN relaxation in a fixed cell, 8 runs (cell with vacuum): from 13 s (24 atoms, 9 k-points, 5 steps) to 1.9 min (80 atoms, 12 k-points, 6 steps) on 16 vCPUs (AMD EPYC), summing to 5.3 min.", "r²SCAN single point with band energies, 4 runs (cell with vacuum): from 49 s (40 atoms, 25 k-points, bands at 20 k-points) to 2.0 min (80 atoms, 15 k-points, bands at 17 k-points) on 16 vCPUs (AMD EPYC), summing to 5.3 min.", "r²SCAN single point with band energies, 2 runs (8 atoms, bands at 1 k-point): 7 s (48 k-points) and 10 s (5×5×5 k-mesh) on 4 vCPUs (AMD EPYC).", "HSE06 single point with band energies, 2 runs (8 atoms, 5×5×5 k-mesh, bands at 1 k-point): 25 to 43 s each on 16 vCPUs.", "HSE06 single point, 4 runs (cell with vacuum): from 35 s (24 atoms, 9 k-points) to 2.1 min (48 atoms, 8 k-points) on 16 vCPUs (AMD EPYC), summing to 5.0 min.", "Together these used 12 vCPU-hours.", "These runs were for 6 cuts of its faces together."]}}